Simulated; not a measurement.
{"material": "Al₀.₁₈₇₅Ga₀.₈₁₂₅N/Al₀.₃₁₂₅Ga₀.₆₈₇₅N on GaN(0001)", "family": "junctions of wurtzite nitrides and oxides", "design": {"substrate": "GaN", "face": "0001", "first": "Al0.1875Ga0.8125N", "second": "Al0.3125Ga0.6875N"}, "junction": "Al₀.₁₈₇₅Ga₀.₈₁₂₅N/Al₀.₃₁₂₅Ga₀.₆₈₇₅N on GaN(0001)", "substrate": "GaN", "face": "0001", "method": "VASP. Each layer is strained to the substrate's lattice and relaxed in r²SCAN+rVV10. Its band edges are HSE06's, plus the shift that spin–orbit coupling gives the valence edge in r²SCAN. A superlattice of the two, relaxed in r²SCAN, lines them up. An alloy's conduction edge is the centre of its lowest unfolded valley.", "check_against_measurements": {"summary": "Against ten measured wurtzite junctions, all with GaN or ZnO as one side, changes in the barrier for holes were worse than predicting none. That comes from ScAlN on GaN, which missed a second-hand value (Jin et al., 2020, as quoted by Lonergan et al., 2026) by 0.79 eV. Our DFT code gives the same barrier within 0.01, and the cause is unchecked. Scandium was left out of these rules after that was seen. The other nine missed by 0.07 on average, where their measured barriers average only 0.11 and none is over 0.25, so they miss the bar too. Of four barriers for electrons, two came out at about half the measured value, and one at over twice it. Larger barriers are unchecked, and the gaps weren't scored.", "properties": {"barrier for electrons": {"bar": "missed, with only four measured junctions against the six needed, which were 0.18 eV off on barriers that average 0.33", "least_change_taken_as_resolved": "0.35 eV"}, "barrier for holes": {"bar": "missed, with an error in a change of 0.25 eV, or 0.09 without one junction with scandium, where predicting no change has 0.17 and the bar is half of that", "least_change_taken_as_resolved": "0.35 eV"}}, "failed": {"barrier for holes, counting one junction with scandium, which was then left out of the family": "an error in a change of 0.25 eV, against a bar of 0.09 and 0.17 for predicting no change"}}, "limits": "The atoms are at rest and the interfaces abrupt. Each layer is taken as coherent and uniform, whether or not it could be grown so. This method's gaps are mostly too small, by up to about 0.3 eV in cubic III–V compounds, 0.5 in cubic II–VI ones and 0.9 in ZnO, so it can close a narrow gap that is really open. On this polar face the layers' polarisation gives them fields. The barriers are the steps at the interfaces, without those. An alloy's small cell can split its top valence bands without any strain, which lifts its valence edge. The small cell also mixes the valleys, so the conduction edge can lie 0.3 eV above the cell's lowest level, and is then uncertain by about 0.1. The line-up is the mean over two cuts of the alloy's cell, of which the first is shown.", "definition": "A barrier is the step in energy that a carrier meets in passing from the first layer into the second, as the mean of the superlattice's two interfaces. For electrons it is the second layer's conduction edge less the first's, and for holes the first layer's valence edge less the second's.", "barriers_eV": {"HSE06": {"electrons": 0.141, "holes": 0.08}, "HSE06 with spin–orbit coupling": {"electrons": 0.141, "holes": 0.082}}, "alignment_as_calculated": "of type I, with both carriers in the first layer, though its smaller barrier is near enough to zero for the method's error to change the type", "fields_along_0001_in_the_superlattices_layers_MV_per_cm": [-0.6, 0.4], "first_layer": {"material": "Al0.1875Ga0.8125N", "cell": "one special quasirandom structure of 32 atoms", "unstrained_a_by_Vegards_law_A": 3.167, "mean_strain_in_plane_percent": 0.47, "strain_along_growth_axis_percent": -0.15, "mean_tensile_stress_in_plane_GPa": 2.3, "mean_bond_lengths_A": {"Al–N": 1.901, "Ga–N": 1.951}, "band_gap_eV": {"HSE06": 3.575, "HSE06 with spin–orbit coupling": 3.572}, "HSE06_valleys_above_conduction_edge_eV": {"Γ": [0.0], "U": [1.95, 1.97, 1.95], "K": [2.77], "M": [2.78, 2.81, 2.78]}, "r2SCAN_splitting_of_top_two_valence_bands_by_strain_and_the_cells_low_symmetry_eV": 0.005, "structure_before_relaxing": {"cell_A": [[6.364, 0.0, 0.0], [-3.182, 5.511, 0.0], [0.0, 0.0, 10.255]], "symbols": ["Al", "N", "Ga", "N", "Ga", "N", "Ga", "N", "Ga", "N", "Ga", "N", "Ga", "N", "Ga", "N", "Al", "N", "Ga", "N", "Ga", "N", "Ga", "N", "Ga", "N", "Al", "N", "Ga", "N", "Ga", "N"], "positions_A": [[0.0, 1.837, 1.282], [0.0, 1.837, 3.205], [1.591, 0.919, 3.846], [1.591, 0.919, 0.641], [0.0, 1.837, 6.409], [0.0, 1.837, 8.332], [1.591, 0.919, 8.973], [1.591, 0.919, 5.768], [-1.591, 4.593, 1.282], [-1.591, 4.593, 3.205], [0.0, 3.674, 3.846], [0.0, 3.674, 0.641], [-1.591, 4.593, 6.409], [-1.591, 4.593, 8.332], [0.0, 3.674, 8.973], [0.0, 3.674, 5.768], [3.182, 1.837, 1.282], [3.182, 1.837, 3.205], [4.773, 0.919, 3.846], [4.773, 0.919, 0.641], [3.182, 1.837, 6.409], [3.182, 1.837, 8.332], [4.773, 0.919, 8.973], [4.773, 0.919, 5.768], [1.591, 4.593, 1.282], [1.591, 4.593, 3.205], [3.182, 3.674, 3.846], [3.182, 3.674, 0.641], [1.591, 4.593, 6.409], [1.591, 4.593, 8.332], [3.182, 3.674, 8.973], [3.182, 3.674, 5.768]]}, "structure_after_relaxing": {"cell_A": [[6.364, 0.0, 0.0], [-3.182, 5.511, 0.0], [0.0, 0.0, 10.269]], "symbols": ["Al", "N", "Ga", "N", "Ga", "N", "Ga", "N", "Ga", "N", "Ga", "N", "Ga", "N", "Ga", "N", "Al", "N", "Ga", "N", "Ga", "N", "Ga", "N", "Ga", "N", "Al", "N", "Ga", "N", "Ga", "N"], "positions_A": [[-0.0, 1.835, 1.272], [-0.0, 1.837, 3.161], [1.592, 0.925, 3.822], [1.594, 0.958, 0.695], [0.0, 1.835, 6.41], [-0.0, 1.834, 8.36], [1.593, 0.921, 8.998], [1.591, 0.921, 5.773], [-1.593, 4.591, 1.283], [-1.626, 4.573, 3.236], [-0.0, 3.668, 3.833], [0.0, 3.636, 0.672], [-1.598, 4.591, 6.399], [-1.593, 4.596, 8.357], [-0.0, 3.674, 8.986], [0.0, 3.672, 5.783], [3.182, 1.838, 1.283], [3.182, 1.879, 3.182], [4.772, 0.925, 3.822], [4.77, 0.958, 0.695], [3.182, 1.842, 6.401], [3.182, 1.837, 8.351], [4.771, 0.921, 8.998], [4.773, 0.921, 5.773], [1.593, 4.591, 1.283], [1.626, 4.573, 3.236], [3.182, 3.668, 3.828], [3.182, 3.633, 0.667], [1.598, 4.591, 6.399], [1.593, 4.596, 8.357], [3.182, 3.672, 8.988], [3.182, 3.671, 5.726]]}}, "second_layer": {"material": "Al0.3125Ga0.6875N", "cell": "one special quasirandom structure of 32 atoms", "unstrained_a_by_Vegards_law_A": 3.157, "mean_strain_in_plane_percent": 0.79, "strain_along_growth_axis_percent": -0.25, "mean_tensile_stress_in_plane_GPa": 3.8, "mean_bond_lengths_A": {"Al–N": 1.904, "Ga–N": 1.953}, "band_gap_eV": {"HSE06": 3.796, "HSE06 with spin–orbit coupling": 3.795}, "HSE06_valleys_above_conduction_edge_eV": {"Γ": [0.0], "U": [1.82, 1.82, 1.81], "K": [2.54], "M": [2.58, 2.58, 2.59]}, "r2SCAN_splitting_of_top_two_valence_bands_by_strain_and_the_cells_low_symmetry_eV": 0.028, "structure_before_relaxing": {"cell_A": [[6.364, 0.0, 0.0], [-3.182, 5.511, 0.0], [0.0, 0.0, 10.182]], "symbols": ["Al", "N", "Ga", "N", "Al", "N", "Ga", "N", "Al", "N", "Ga", "N", "Ga", "N", "Ga", "N", "Ga", "N", "Al", "N", "Ga", "N", "Ga", "N", "Al", "N", "Ga", "N", "Ga", "N", "Ga", "N"], "positions_A": [[0.0, 1.837, 1.273], [0.0, 1.837, 3.182], [1.591, 0.919, 3.818], [1.591, 0.919, 0.636], [0.0, 1.837, 6.364], [0.0, 1.837, 8.273], [1.591, 0.919, 8.909], [1.591, 0.919, 5.727], [-1.591, 4.593, 1.273], [-1.591, 4.593, 3.182], [0.0, 3.674, 3.818], [0.0, 3.674, 0.636], [-1.591, 4.593, 6.364], [-1.591, 4.593, 8.273], [0.0, 3.674, 8.909], [0.0, 3.674, 5.727], [3.182, 1.837, 1.273], [3.182, 1.837, 3.182], [4.773, 0.919, 3.818], [4.773, 0.919, 0.636], [3.182, 1.837, 6.364], [3.182, 1.837, 8.273], [4.773, 0.919, 8.909], [4.773, 0.919, 5.727], [1.591, 4.593, 1.273], [1.591, 4.593, 3.182], [3.182, 3.674, 3.818], [3.182, 3.674, 0.636], [1.591, 4.593, 6.364], [1.591, 4.593, 8.273], [3.182, 3.674, 8.909], [3.182, 3.674, 5.727]]}, "structure_after_relaxing": {"cell_A": [[6.364, 0.0, 0.0], [-3.182, 5.511, 0.0], [0.0, 0.0, 10.204]], "symbols": ["Al", "N", "Ga", "N", "Al", "N", "Ga", "N", "Al", "N", "Ga", "N", "Ga", "N", "Ga", "N", "Ga", "N", "Al", "N", "Ga", "N", "Ga", "N", "Al", "N", "Ga", "N", "Ga", "N", "Ga", "N"], "positions_A": [[-0.003, 1.836, 1.273], [-0.037, 1.817, 3.164], [1.582, 0.918, 3.806], [1.553, 0.902, 0.685], [-0.005, 1.835, 6.351], [-0.003, 1.839, 8.25], [1.581, 0.923, 8.928], [1.556, 0.937, 5.763], [-1.589, 4.593, 1.259], [-1.589, 4.595, 3.149], [-0.0, 3.672, 3.796], [0.002, 3.67, 0.707], [-1.587, 4.592, 6.366], [-1.588, 4.591, 8.317], [0.002, 3.665, 8.939], [0.001, 3.634, 5.753], [3.185, 1.833, 1.273], [3.216, 1.814, 3.225], [4.781, 0.917, 3.802], [4.812, 0.899, 0.68], [3.189, 1.832, 6.354], [3.184, 1.836, 8.313], [4.782, 0.921, 8.93], [4.812, 0.937, 5.706], [1.589, 4.596, 1.271], [1.587, 4.636, 3.169], [3.181, 3.681, 3.795], [3.179, 3.713, 0.695], [1.589, 4.599, 6.356], [1.588, 4.593, 8.307], [3.18, 3.676, 8.939], [3.183, 3.677, 5.742]]}}, "superlattice_before_relaxing": {"cell_A": [[6.364, 0.0, 0.0], [-3.182, 5.511, 0.0], [0.0, 0.0, 30.709]], "symbols": ["Al", "N", "Ga", "N", "Ga", "N", "Ga", "N", "Ga", "N", "Ga", "N", "Ga", "N", "Ga", "N", "Al", "N", "Ga", "N", "Ga", "N", "Ga", "N", "Ga", "N", "Al", "N", "Ga", "N", "Ga", "N", "Al", "N", "Ga", "N", "Ga", "N", "Ga", "N", "Al", "N", "Ga", "N", "Ga", "N", "Al", "N", "Al", "N", "Ga", "N", "Al", "N", "Ga", "N", "Al", "N", "Ga", "N", "Ga", "N", "Ga", "N", "Ga", "N", "Al", "N", "Ga", "N", "Ga", "N", "Al", "N", "Ga", "N", "Ga", "N", "Ga", "N", "Al", "N", "Ga", "N", "Al", "N", "Ga", "N", "Ga", "N", "Al", "N", "Al", "N", "Ga", "N"], "positions_A": [[-0.0, 1.835, 1.272], [-0.0, 1.837, 3.161], [1.592, 0.925, 3.822], [1.594, 0.958, 0.695], [0.0, 1.835, 6.41], [-0.0, 1.834, 8.36], [1.593, 0.921, 8.998], [1.591, 0.921, 5.773], [-1.593, 4.591, 1.283], [-1.626, 4.573, 3.236], [-0.0, 3.668, 3.833], [0.0, 3.636, 0.672], [-1.598, 4.591, 6.399], [-1.593, 4.596, 8.357], [-0.0, 3.674, 8.986], [-0.0, 3.672, 5.783], [3.182, 1.838, 1.283], [3.182, 1.879, 3.182], [4.772, 0.925, 3.822], [4.77, 0.958, 0.695], [3.182, 1.842, 6.401], [3.182, 1.837, 8.351], [4.771, 0.921, 8.998], [4.773, 0.921, 5.773], [1.593, 4.591, 1.283], [1.626, 4.573, 3.236], [3.182, 3.668, 3.828], [3.182, 3.633, 0.667], [1.598, 4.591, 6.399], [1.593, 4.596, 8.357], [3.182, 3.672, 8.988], [3.182, 3.671, 5.726], [-0.0, 1.835, 11.54], [-0.0, 1.837, 13.43], [1.592, 0.925, 14.09], [1.594, 0.958, 10.963], [-1.593, 4.591, 11.552], [-1.626, 4.573, 13.505], [-0.0, 3.668, 14.102], [0.0, 3.636, 10.941], [3.182, 1.838, 11.552], [3.182, 1.879, 13.45], [4.772, 0.925, 14.09], [4.77, 0.958, 10.963], [1.593, 4.591, 11.552], [1.626, 4.573, 13.505], [3.182, 3.668, 14.097], [3.182, 3.633, 10.936], [-0.003, 1.836, 16.676], [-0.037, 1.817, 18.568], [1.582, 0.918, 19.209], [1.553, 0.902, 16.088], [-0.005, 1.835, 21.754], [-0.003, 1.839, 23.653], [1.581, 0.923, 24.331], [1.556, 0.937, 21.166], [-1.589, 4.593, 16.662], [-1.589, 4.595, 18.552], [-0.0, 3.672, 19.199], [0.002, 3.67, 16.11], [-1.587, 4.592, 21.769], [-1.588, 4.591, 23.72], [0.002, 3.665, 24.342], [0.001, 3.634, 21.156], [3.185, 1.833, 16.676], [3.216, 1.814, 18.628], [4.781, 0.917, 19.205], [4.812, 0.899, 16.083], [3.189, 1.832, 21.757], [3.184, 1.836, 23.716], [4.782, 0.921, 24.333], [4.812, 0.937, 21.109], [1.589, 4.596, 16.674], [1.587, 4.636, 18.572], [3.181, 3.681, 19.198], [3.179, 3.713, 16.098], [1.589, 4.599, 21.759], [1.588, 4.593, 23.71], [3.18, 3.676, 24.342], [3.183, 3.677, 21.145], [-0.003, 1.836, 26.88], [-0.037, 1.817, 28.772], [1.582, 0.918, 29.414], [1.553, 0.902, 26.292], [-1.589, 4.593, 26.867], [-1.589, 4.595, 28.756], [-0.0, 3.672, 29.403], [0.002, 3.67, 26.314], [3.185, 1.833, 26.88], [3.216, 1.814, 28.832], [4.781, 0.917, 29.409], [4.812, 0.899, 26.287], [1.589, 4.596, 26.878], [1.587, 4.636, 28.776], [3.181, 3.681, 29.402], [3.179, 3.713, 26.302]]}, "superlattice_after_relaxing": {"cell_A": [[6.364, 0.0, 0.0], [-3.182, 5.511, 0.0], [0.0, 0.0, 30.709]], "symbols": ["Al", "N", "Ga", "N", "Ga", "N", "Ga", "N", "Ga", "N", "Ga", "N", "Ga", "N", "Ga", "N", "Al", "N", "Ga", "N", "Ga", "N", "Ga", "N", "Ga", "N", "Al", "N", "Ga", "N", "Ga", "N", "Al", "N", "Ga", "N", "Ga", "N", "Ga", "N", "Al", "N", "Ga", "N", "Ga", "N", "Al", "N", "Al", "N", "Ga", "N", "Al", "N", "Ga", "N", "Al", "N", "Ga", "N", "Ga", "N", "Ga", "N", "Ga", "N", "Al", "N", "Ga", "N", "Ga", "N", "Al", "N", "Ga", "N", "Ga", "N", "Ga", "N", "Al", "N", "Ga", "N", "Al", "N", "Ga", "N", "Ga", "N", "Al", "N", "Al", "N", "Ga", "N"], "positions_A": [[-0.006, 1.834, 1.255], [-0.003, 1.836, 3.15], [1.592, 0.926, 3.81], [1.59, 0.958, 0.689], [0.0, 1.834, 6.411], [0.0, 1.833, 8.368], [1.594, 0.92, 9.007], [1.591, 0.921, 5.769], [-1.594, 4.593, 1.278], [-1.626, 4.572, 3.232], [0.001, 3.667, 3.824], [-0.0, 3.638, 0.665], [-1.598, 4.59, 6.395], [-1.593, 4.594, 8.362], [-0.0, 3.673, 8.995], [0.0, 3.67, 5.781], [3.188, 1.837, 1.259], [3.185, 1.878, 3.166], [4.771, 0.925, 3.817], [4.774, 0.959, 0.634], [3.181, 1.841, 6.399], [3.182, 1.836, 8.357], [4.771, 0.92, 9.007], [4.773, 0.92, 5.773], [1.593, 4.6, 1.269], [1.625, 4.575, 3.227], [3.181, 3.666, 3.818], [3.181, 3.638, 0.661], [1.598, 4.59, 6.398], [1.594, 4.594, 8.364], [3.183, 3.67, 8.999], [3.181, 3.67, 5.722], [0.0, 1.834, 11.555], [0.001, 1.838, 13.448], [1.589, 0.924, 14.116], [1.595, 0.956, 10.98], [-1.592, 4.589, 11.571], [-1.625, 4.57, 13.53], [0.002, 3.666, 14.131], [-0.0, 3.635, 10.956], [3.182, 1.837, 11.571], [3.182, 1.879, 13.478], [4.776, 0.922, 14.112], [4.77, 0.957, 10.98], [1.593, 4.589, 11.569], [1.626, 4.569, 13.526], [3.181, 3.669, 14.125], [3.183, 3.63, 10.954], [-0.003, 1.836, 16.66], [-0.037, 1.815, 18.552], [1.582, 0.916, 19.193], [1.555, 0.903, 16.076], [-0.005, 1.836, 21.747], [-0.003, 1.84, 23.651], [1.581, 0.924, 24.335], [1.555, 0.937, 21.155], [-1.595, 4.589, 16.638], [-1.592, 4.593, 18.532], [0.0, 3.672, 19.181], [0.002, 3.669, 16.099], [-1.587, 4.593, 21.763], [-1.588, 4.592, 23.719], [0.002, 3.666, 24.348], [0.0, 3.634, 21.144], [3.185, 1.839, 16.66], [3.217, 1.816, 18.613], [4.782, 0.915, 19.191], [4.809, 0.9, 16.067], [3.189, 1.832, 21.75], [3.184, 1.837, 23.714], [4.782, 0.922, 24.337], [4.812, 0.937, 21.098], [1.595, 4.593, 16.648], [1.591, 4.634, 18.551], [3.181, 3.681, 19.188], [3.18, 3.71, 16.029], [1.588, 4.599, 21.752], [1.587, 4.594, 23.709], [3.179, 3.677, 24.346], [3.183, 3.677, 21.137], [-0.003, 1.837, 26.893], [-0.037, 1.816, 28.79], [1.585, 0.921, 29.434], [1.552, 0.904, 26.301], [-1.59, 4.595, 26.879], [-1.591, 4.598, 28.771], [-0.0, 3.675, 29.418], [0.002, 3.671, 26.325], [3.184, 1.834, 26.888], [3.217, 1.815, 28.84], [4.777, 0.92, 29.431], [4.812, 0.9, 26.295], [1.589, 4.599, 26.89], [1.589, 4.64, 28.792], [3.18, 3.68, 29.42], [3.179, 3.715, 26.31]]}, "run_times": ["r²SCAN+rVV10 relaxation of a strained layer in VASP, 2 runs (32 atoms): 610 to 2,095 s each on 16 vCPUs (AMD EPYC, Intel Xeon).", "r²SCAN and HSE06 levels of a strained layer in VASP, 2 runs (32 atoms): 1,461 to 1,889 s each on 16 vCPUs (AMD EPYC).", "r²SCAN levels of a strained layer, without and with spin–orbit coupling, in VASP, 2 runs (32 atoms): 455 to 968 s each on 16 vCPUs (AMD EPYC, Intel Xeon).", "r²SCAN relaxation of the superlattice in VASP, 2 runs (96 atoms): 967 to 1,724 s each on 60 vCPUs (Intel Xeon)."]}